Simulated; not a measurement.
{"formula": "Hf2CoIr", "space_group": "P4/mmm", "property": "Bader charges", "method": {"name": "r²SCAN, with Bader's analysis of the density", "program": "our DFT code", "known_error": "In our tests on over 100 crystals, our DFT code's and VASP's mean charges of an element differed by 0.01 e in the median, and by about 0.3 e at most, in perchlorates, where our DFT code's match a calculation with all the electrons."}, "notes": ["A Bader charge is not an oxidation state: in a salt it's usually smaller, and in an alloy it also counts how the atoms share the space.", "Our own script averages the atoms' charges, and gives any maximum of the density on a bond between two like atoms of a non-metal or metalloid to those atoms.", "Electrons between the atoms, as in an electride, count as an atom's unless the density has a maximum there.", "The values leave out spin–orbit coupling.", "The remaining notes are on the crystal's structure and ground state.", "r²SCAN puts the magnetic metals Cr, Fe and Co too low in energy beside many of their compounds, so one that has been made can seem unstable, most of all where that element is among its competing phases.", "r²SCAN can give a metal moments that are too large, or that the real one lacks, and can choose the wrong order."], "caution": "The crystal's structure or ground state is in some doubt; see the notes after the results.", "values": {"mean_charges_e": {"Hf": 1.57, "Co": -1.24, "Ir": -1.89}, "mean_basin_volumes_Å3": {"Hf": 13.2, "Co": 17.4, "Ir": 22.9}}, "structure": {"cell": {"a": 3.197, "c": 6.536}, "sites": [["Hf", "2g", 0, 0, 0.2417], ["Co", "1c", 0.5, 0.5, 0], ["Ir", "1d", 0.5, 0.5, 0.5]], "relaxed_in": "r²SCAN", "starting_structure": "a calculated one from the Alexandria database"}, "ground_state": {"method": "r²SCAN", "program": "our DFT code", "energy_above_hull_meV_per_atom": 29, "magnetic_order": "ferrimagnetic"}, "notes_on_the_results": {"notes": ["The remaining notes are on the crystal's structure and ground state.", "The crystal lies 29 meV per atom above another structure of this formula, one from the Materials Project in space group Fm-3m.", "Against the structure on which the magnetic orders were first compared, the lowest one's relaxation strains the crystal by up to 1.9%."]}, "run_times": {"this_property": ["Our DFT code, r²SCAN single point with Bader charges (8 atoms, 676 k-points, spin-polarised): 2.7 min on 4 vCPUs (AMD EPYC)."]}}